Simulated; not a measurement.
{"material": "Pmc2₁ ScAlN₂(010) on Fm-3m HfN(100)", "what": "A dielectric film's permittivity, and the inverse capacitance of its ideal interface, calculated in r²SCAN+rVV10", "check_against_measurements": "The interface capacitance from this method failed its check against measurements, so it is only an ideal, abrupt interface's and shouldn't be taken for a real device's. On six measured capacitors it did worse than guessing, being about 60 m²/F too low for two of amorphous Al₂O₃, for which sapphire stood in, and from 7 too low to 9 too high for the others. The permittivities were far better than guessing, but also missed the bars that were set beforehand: the static one through a few crystals with soft modes, and the electronic one narrowly.", "cell": {"method": "Both lattices are from r²SCAN+rVV10 in VASP, and the electrode is strained to fit the film. This is the pair's smallest fit, whose faces needn't be those that would grow. The learned potential PET-MAD, with D3's dispersion, relaxed 32 placings and chose the endings and how the two lie. r²SCAN+rVV10 in our DFT code then relaxed the stack to 0.01 eV/Å, within any symmetry that it nearly had, and with the electrode's last 3 Å held where that potential left it. The DFT runs have no spin. It wasn't searched for unstable modes, and nothing tests whether the two would react.", "film": {"bulk_lattice_lengths_A": [3.322, 5.916, 4.934], "atoms": 64, "thickness_between_outer_atoms_A": 21.5, "plane_at_the_interface_before_relaxing": "2 N and 2 Sc"}, "electrode": {"bulk_lattice_lengths_A": [4.514, 4.514, 4.514], "atoms": 30, "thickness_between_outer_atoms_A": 9.2, "plane_at_the_interface_before_relaxing": "3 Hf and 3 N", "strain_in_the_plane": "+4.1% and +3.0%"}, "shortest_distance_across": "2.26 Å, from the electrode's Hf to the film's N"}, "warnings": ["The film is one ordered cell that stands in for an alloy, and its face is named on that cell's axes."], "with_frozen_ions": {"method": "r²SCAN+rVV10, with electrons and then holes drawn in by a charged sheet over the film. The ions are frozen.", "program": "our DFT code", "no_value": "The gate changed the filling of the film's own levels by more than our limit, which is 2% of the added carriers, with both electrons and holes. That says nothing of a real stack's leakage, since this functional's gaps are too narrow and the levels may belong to the film's cut faces."}, "bulk_crystal": {"method": "The dielectric response of the film's bulk crystal in r²SCAN+rVV10, along the film's normal, at 0 K and in a fixed cell", "program": "our DFT code", "known_error": "Against measurements, the electronic value was 5% too high on average (41 crystals). The static one was a median of 5% off (43), but up to 60% too high where a mode is soft, and over three times too high in rutile.", "pressure_at_this_lattice_GPa": -0.7, "static_permittivity": 9.84, "electronic_permittivity": 5.24}, "structure": {"about": "As relaxed above. The first 64 atoms are the film's.", "cell_in_the_plane_A": [[3.322, 0.0], [0.0, 9.868]], "symbols": "Sc N Al N N Al N Sc Sc N Al N N Al N Sc Sc N Al N N Al N Sc Sc N Al N N Al N Sc Sc N Al N N Al N Sc Sc N Al N N Al N Sc Sc N Al N N Al N Sc Sc N Al N N Al N Sc Hf N Hf N Hf N Hf N Hf N Hf N Hf N Hf N Hf N Hf N Hf N Hf N Hf N Hf N Hf N", "positions_A": "3.33 9.83 38.84; 3.33 2.86 38.79; 1.67 2.41 37.96; 1.67 0.49 37.82; 1.67 2.95 36.14; 1.67 4.83 36.03; 3.33 0.30 35.12; 3.33 2.46 35.07; 0.01 -0.01 33.00; 0.01 2.77 32.95; 1.67 2.37 32.03; 1.67 0.49 31.91; 1.67 2.95 30.25; 1.67 4.83 30.14; 0.01 0.30 29.21; 0.01 2.46 29.17; 0.01 -0.01 27.10; 0.01 2.77 27.05; 1.67 2.37 26.13; 1.67 0.49 26.01; 1.67 2.95 24.36; 1.67 4.83 24.24; 0.01 0.31 23.30; 0.01 2.47 23.27; 0.01 0.00 21.19; 0.01 2.78 21.15; 1.67 2.43 20.23; 1.67 0.53 20.09; 1.67 3.00 18.44; 1.67 4.92 18.19; 0.01 0.07 17.39; 0.01 2.21 17.58; 3.33 4.90 38.84; 3.33 7.79 38.79; 1.67 7.35 37.96; 1.67 5.43 37.82; 1.67 7.89 36.14; 1.67 9.76 36.03; 3.33 5.24 35.12; 3.33 7.40 35.07; 0.01 4.93 33.00; 0.01 7.71 32.95; 1.67 7.30 32.03; 1.67 5.42 31.91; 1.67 7.89 30.25; 1.67 9.77 30.14; 0.01 5.24 29.21; 0.01 7.39 29.17; 0.01 4.93 27.10; 0.01 7.70 27.06; 1.67 7.30 26.13; 1.67 5.42 26.01; 1.67 7.89 24.36; 1.67 9.77 24.24; 0.01 5.22 23.31; 0.01 7.38 23.29; 0.01 4.92 21.18; 0.01 7.69 21.19; 1.67 7.24 20.29; 1.67 5.37 20.07; 1.67 7.84 18.56; 1.67 9.67 18.38; 0.01 5.44 17.30; 3.33 7.55 17.43; 0.01 6.08 6.17; 1.67 4.43 6.00; 1.67 4.43 8.30; 0.01 6.08 8.28; 0.01 6.10 10.53; 1.67 4.45 10.49; 1.67 4.51 12.68; 0.01 6.12 12.80; 0.01 5.81 15.07; 1.67 4.38 14.91; 0.01 2.79 6.17; 1.67 1.14 6.00; 1.67 1.14 8.30; 0.01 2.79 8.28; 0.01 2.78 10.48; 1.67 1.12 10.52; 1.67 1.09 12.74; 0.01 2.78 12.64; 0.01 2.84 14.71; 1.67 1.21 14.99; 0.01 9.37 6.17; 1.67 7.72 6.00; 1.67 7.72 8.30; 0.01 9.37 8.28; 0.01 9.35 10.53; 1.67 7.73 10.60; 1.67 7.73 12.92; 0.01 9.34 12.82; 0.01 9.62 15.11; 1.67 7.73 15.23"}, "run_times": ["structure search with the learned potential PET-MAD and D3 (94 atoms): 151 s on 16 vCPUs (AMD EPYC).", "r²SCAN+rVV10 relaxation of the stack in our DFT code (94 atoms): 252 s on 16 vCPUs (AMD EPYC).", "r²SCAN+rVV10 gating of the stack with frozen ions in our DFT code (94 atoms): 374 s on 16 vCPUs (AMD EPYC).", "r²SCAN+rVV10 gating of the stack in our DFT code, with no result: 408 s on 16 vCPUs (AMD EPYC).", "r²SCAN+rVV10 dielectric response of the bulk crystal in our DFT code (8 atoms): 21 s on 16 vCPUs (AMD EPYC)."]}